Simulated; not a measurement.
{"formula": "KTi3Si2O(PO4)6", "space_group": "P-31c", "property": "Bader charges", "method": {"name": "r²SCAN+U (U = 1.4 eV on Ti), with Bader's analysis of the density", "program": "our DFT code", "known_error": "In our tests on over 100 crystals, our DFT code's and VASP's mean charges of an element differed by 0.01 e in the median, and by about 0.3 e at most, in perchlorates, where our DFT code's match a calculation with all the electrons."}, "notes": ["Sites are numbered by element in the order of the structure's list, and are given only where an element's atoms differ by 0.05 e or more.", "A Bader charge is not an oxidation state: in a salt it's usually smaller, and in an alloy it also counts how the atoms share the space.", "Our own script averages the atoms' charges, and gives any maximum of the density on a bond between two like atoms of a non-metal or metalloid to those atoms.", "Electrons between the atoms, as in an electride, count as an atom's unless the density has a maximum there.", "The remaining notes are on the crystal's structure and ground state.", "r²SCAN+U can choose the wrong magnetic order, or give one to a crystal that really has none.", "A U can give moments to a compound with one d electron that really has none, as it does the metal SrVO₃, and VO₂, whose ions really pair."], "caution": "The crystal's structure or ground state is in some doubt; see the notes after the results.", "structure": {"cell": {"a": 8.336, "c": 17.09}, "sites": [["K", "2c", "1/3", "2/3", 0.25], ["Ti", "2d", "2/3", "1/3", 0.25], ["Ti", "4f", "1/3", "2/3", 0.0248], ["Si", "4e", 0, 0, 0.0927], ["P", "12i", 0.0506, 0.3817, 0.6095], ["O", "2b", 0, 0, 0], ["O", "12i", 0.0212, 0.1909, 0.1262], ["O", "12i", 0.12, 0.5181, 0.0948], ["O", "12i", 0.1396, 0.4787, 0.6857], ["O", "12i", 0.1848, 0.4423, 0.5413]], "relaxed_in": "r²SCAN+U (U = 1.4 eV on Ti)", "starting_structure": "a measured one from the Crystallography Open Database"}, "values": {"mean_charges_e": {"K": 0.94, "Ti": 2.43, "Si": 3.37, "P": 3.91, "O": -1.54}, "charges_of_unlike_sites_e": {"Ti1": 2.53, "Ti2": 2.38, "O1": -1.69, "O2": -1.64, "O3": -1.5, "O4": -1.48, "O5": -1.51}, "mean_basin_volumes_Å3": {"K": 23.3, "Ti": 7.1, "Si": 2.7, "P": 2.7, "O": 16.5}}, "ground_state": {"method": "r²SCAN+U", "program": "our DFT code", "energy_above_hull_meV_per_atom": 7, "magnetic_order": "ferromagnetic", "kind_of_order_is_decided_in_this_method": false}, "notes_on_the_results": {"notes": ["The basins leave out 7% of the cell, where the density is under 0.001 electrons per bohr³.", "The remaining notes are on the crystal's structure and ground state.", "The magnetic order is undecided, since the lowest states are too close to rank with confidence.", "The Ti ions lie on a symmetry axis and, by a rough count from the net moment, may have their d level partly filled. Uniform strains that split it led to no clearly lower state, but no run started from a Jahn–Teller distortion that alternates from ion to ion. So r²SCAN+U could have missed a gap that needs such a distortion, or an order of the orbitals or charges.", "The ground state's Fermi level lies less than 0.1 eV above a gap of about 3.1 eV, with 2 electrons between them for every 74 atoms, and less than 0.1 eV below a gap of about 0.6 eV, with 2 holes between them for every 74 atoms. A functional without exact exchange, or a high symmetry, can spread out a carrier that the real crystal traps.", "The crystal comes out as a metal with its U, which suits insulators: a U favours moments, and an order of charges or orbitals that would open a gap can be missed."]}, "run_times": {"this_property": ["Our DFT code, r²SCAN+U single point with Bader charges (74 atoms, 108 k-points, spin-polarised): 4.0 min on 16 vCPUs (AMD EPYC)."]}}